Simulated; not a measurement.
{"formula": "YbFeTeO6", "space_group": "P-31c", "property": "effective masses", "method": {"name": "r²SCAN+U without spin–orbit coupling or phonons, as the bare bands' conductivity masses, averaged over each edge's carriers at 300 K", "program": "The DFT code and BoltzTraP2 26.3.1", "known_error": "We have no test on magnets or on bands as narrow as its electrons', whose masses depend strongly on the functional and the U, and whose real carriers often hop as small polarons."}, "notes": ["A carrier's mass is the harmonic mean over directions.", "The distance to the next band is the least at one k-point, among the states within 0.1 eV of the edge.", "A density-of-states mass is that of one band with both spins which would hold as many carriers.", "Spin–orbit coupling on its heavy atoms can change the masses markedly.", "The moments are held in their order, which a real crystal may have lost at 300 K. Another order, even of nearly the same energy, can halve or double a heavy mass.", "These masses can depend strongly on the U, and with the same U two codes differed by a quarter in one of our tests. Real carriers in such a crystal may hop as small polarons, which are left out.", "The remaining notes are on the crystal's structure and ground state.", "r²SCAN binds trivalent Yb too weakly, by about 0.6 eV for each Yb atom beyond its usual error, and divalent YbCl₂ by 0.4, in our tests against measurement. It also puts Yb's filled 4f levels too high, which narrows the gap of a compound of divalent Yb or closes it.", "Beside the open 4f shell of trivalent Ce, Eu or Yb, the gap in r²SCAN+U usually opens at the 4f levels, and was 4 to 8 times too narrow in our tests on five oxides.", "r²SCAN+U can choose the wrong magnetic order, or give one to a crystal that really has none."], "caution": "Some of these results are doubtful; see the notes after them.", "structure": {"cell": {"a": 5.156, "c": 9.512}, "sites": [["Yb", "2b", 0, 0, 0], ["Fe", "2c", "1/3", "2/3", 0.25], ["Te", "2d", "2/3", "1/3", 0.25], ["O", "12i", 0.0141, 0.3656, 0.6375]], "relaxed_in": "r²SCAN+U (U = 2.5 eV on Fe)", "starting_structure": "a guess, made by putting other elements into another crystal's structure, and relaxing or resizing it with learned potentials"}, "values": {"electron_mass_mₑ": 11, "electron_masses_by_direction_mₑ": {"in the ab plane": 13, "along c": 8.7}, "electron_density_of_states_mass_mₑ": 6.7, "effective_density_of_conduction_states_at_300_K_per_cm3": 4.4e+20, "conduction_bottom_at": "Γ", "distance_to_the_next_conduction_band_of_its_spin_eV": 0.0, "distance_to_the_conduction_bottom_of_the_other_spin_eV": 1.9, "hole_mass_mₑ": 2.9, "hole_masses_by_direction_mₑ": {"in the ab plane": 2.5, "along c": 4.0}, "hole_density_of_states_mass_mₑ": 3.7, "effective_density_of_valence_states_at_300_K_per_cm3": 1.8e+20, "valence_top_at": "Γ", "distance_to_the_next_valence_band_of_its_spin_eV": 0.0, "distance_to_the_valence_top_of_the_other_spin_eV": 0.61}, "ground_state": {"method": "r²SCAN+U", "program": "dft", "energy_above_hull_meV_per_atom": 2, "magnetic_order": "ferrimagnetic"}, "notes_on_the_results": {"notes": ["Two bands of one spin meet at the valence top, to within 5 meV.", "HSE06 puts a band edge in another valley, so the masses may differ from these.", "HSE06 puts the conduction bottom in the other spin, so the electrons' masses may differ from these.", "The gap of these bands, 0.48 eV, is well under HSE06's, 3.57, but HSE06 can overstate the gaps of such compounds, so either may be the nearer.", "The real crystal may be a metal, without these band edges."]}, "run_times": {"this_property": ["r²SCAN+U single point with band energies, 5 runs (18 atoms, 256 k-points, spin-polarised): from 45 s (bands at 40 k-points) to 2.0 min (bands at 320 k-points) on 16 vCPUs (Intel Xeon), summing to 7.0 min.", "BoltzTraP2, band interpolation and Boltzmann transport (18 atoms, 6 bands, 255 irreducible k-points): 6 s on 4 vCPUs (AMD EPYC).", "Together these used 1.9 vCPU-hours."]}}